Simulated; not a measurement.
{"formula": "BaPd5Sb2", "space_group": "Immm", "property": "orbital make-up of the electronic states", "method": {"name": "r²SCAN, with Löwdin's projections of the states", "program": "our DFT code", "known_error": "In our tests on 61 crystals, our DFT code and VASP agreed within 0.05 eV on a centre and 1 point on a share nine times in ten, but another choice of orbitals often changes a share by 10 to 60% of itself, and typically moves a centre by 0.1 eV, or by 0.3 for an early metal's d and 0.7 for a metal's p."}, "notes": ["Our DFT code projects the states on free atoms' orbitals, made orthogonal by Löwdin's method, and our own script averages over energy, so counts and shares are approximate.", "A shell's centre is the mean energy of the middle 80% of its filled states, over all its element's atoms, and its marks are the means around their 10% and 90% points. Its count includes its share of the bonds, so a formally empty shell has one too.", "Energies are from the Fermi level, and states are counted down to −12 eV, or −17 for Ba 5p, Sb 5s and Sb 5p. A shell may have gaps between its marks, so its centre is a mean and needn't be a level. Weight in a distant band can pull a mark far out, and the centre too.", "Densities of states are of both spins, and are converged to about 5%, except beside narrow peaks and in dips. Those at the Fermi level are averaged over about 0.1 eV, so beside a steep edge they take in its tail.", "The rest of the states lies in shells that aren't named, such as most elements' outer s, or in no orbital, as between the atoms. Most metals' empty p shells aren't projected on, so their neighbours' counts and shares take in part of that weight.", "The empty d shell of Ba is projected on for the shares, and not for the counts.", "The d shell of Ba is wide enough to take in part of the neighbours' states, so its weight at the Fermi level can be too high.", "These states are calculated without spin–orbit coupling, which would split Ba 5p and Sb 5p."], "values": {"filled_shells": {"Ba 5p": {"electrons_per_atom": 6.0, "centre_eV": -13.5, "lower_mark_eV": -13.7, "upper_mark_eV": -12.7}, "Pd 4d": {"electrons_per_atom": 9.4, "centre_eV": -2.84, "lower_mark_eV": -4.6, "upper_mark_eV": -1.4}, "Sb 5s": {"electrons_per_atom": 1.6, "centre_eV": -10.01, "lower_mark_eV": -10.9, "upper_mark_eV": -4.0}, "Sb 5p": {"electrons_per_atom": 3.5, "centre_eV": -3.75, "lower_mark_eV": -5.5, "upper_mark_eV": -0.5}}, "states_at_the_fermi_level_per_eV_per_atom": 0.47, "mean_states_per_eV_per_atom_in_ranges_from_the_fermi_level": {"−1.5 to 0 eV": 0.6, "−0.3 to 0 eV": 0.61, "0 to 0.3 eV": 0.5, "0 to 1.5 eV": 0.42}, "shares_at_the_fermi_level_percent": {"Pd 4d": 44, "Sb 5p": 31, "Ba 5d": 10, "Sb 5s": 2, "the rest": 13}, "states_at_the_fermi_level_per_eV_per_atom_of_its_element": {"Ba 5d": 0.36, "Pd 4d": 0.34, "Sb 5s": 0.04, "Sb 5p": 0.59}}, "structure": {"cell": {"a": 4.28, "b": 7.292, "c": 10.73}, "sites": [["Ba", "2a", 0, 0, 0], ["Pd", "2d", 0.5, 0, 0.5], ["Pd", "8l", 0, 0.1872, 0.3604], ["Sb", "4j", 0.5, 0, 0.2602]], "relaxed_in": "r²SCAN", "starting_structure": "a calculated one from the Alexandria database"}, "ground_state": {"method": "r²SCAN", "program": "our DFT code", "energy_above_hull_meV_per_atom": 68, "magnetic_order": "none"}, "notes_on_the_results": {"notes": ["Within 1.5 eV of the Fermi level the density of states, per eV and atom and averaged over about 0.1 eV, is highest (1.28) at the lower end of that range. Within 1.5 eV of the Fermi level it is lowest (0.33) at the upper end of that range."]}, "run_times": {"this_property": ["Our DFT code, r²SCAN single point with density of states, 2 runs (8 atoms, 10×10×10 k-mesh, 18×18×18 k-mesh for the density of states): 38 to 52 s each on 16 vCPUs (AMD EPYC).", "Of these, the runs added for the analysis of the shells (methods run: r²SCAN) used 14 vCPU-minutes.", "Of these, the runs added for the analysis of the Fermi level (methods run: r²SCAN) used 10 vCPU-minutes.", "A calculation may also rest on runs that weren't added for it."]}}